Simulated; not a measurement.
{"formula": "Cs2PbNiCl6", "space_group": "Fm-3m", "property": "band gap", "method": {"name": "HSE06, without phonons or spin–orbit coupling, but for the values that name the coupling", "program": "dft", "known_error": "In our tests on 44 magnetic insulators of 3d metals, HSE06 missed the measured gap, mostly an edge of absorption, by 0.7 eV on average, and was usually too wide."}, "notes": ["Whether the gap is direct is judged in the zone of the magnetic cell, which is twice as large as the crystal's primitive cell and folds its bands.", "Excitations within a partly filled d shell can absorb light far below this gap.", "That is with the moments along c, and is only an estimate, since a magnet's band edges may be other states in the two methods.", "The remaining notes are on the crystal's structure and ground state.", "r²SCAN+U+rVV10 can choose the wrong magnetic order, or give one to a crystal that really has none."], "structure": {"cell": {"a": 10.477}, "sites": [["Cs", "8c", 0.25, 0.25, 0.25], ["Pb", "4a", 0, 0, 0], ["Ni", "4b", 0.5, 0.5, 0.5], ["Cl", "24e", 0.2693, 0, 0]], "relaxed_in": "r²SCAN+U+rVV10 (U = 2.4 eV on Ni)", "starting_structure": "a calculated one from the Alexandria database"}, "values": {"band_gap_eV": 3.39, "gap_type": "indirect", "least_direct_gap_eV": 3.48, "band_gap_with_spin_orbit_eV": 3.24, "sizes_of_the_largest_moments_within_atomic_spheres_μB": {"Ni": 1.68}}, "ground_state": {"method": "r²SCAN+U+rVV10", "program": "dft", "energy_above_hull_meV_per_atom": 21, "band_gap_eV": 2.63, "band_gap_with_spin_orbit_eV": 2.47, "magnetic_order": "antiferromagnetic"}, "notes_on_the_results": {"notes": ["The gap with spin–orbit coupling is HSE06's, less the 0.15 eV that the coupling takes from the gap in r²SCAN+U+rVV10 on this structure."]}, "run_times": {"this_property": ["HSE06 single point with band energies (20 atoms, 16 k-points, bands at 3 k-points, spin-polarised): 2.8 min on 16 vCPUs (AMD EPYC)."]}}